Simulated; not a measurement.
{"formula": "Ba3SrNb2O9", "space_group": "P-3m1", "property": "vacancy", "of": {"defect": "Ba vacancy", "charge": 0}, "method": {"name": "r²SCAN supercell, relaxed in a fixed cell", "program": "dft", "known_error": "In 25 pure metals the vacancy's energy was 0.3 eV from the measured one on average and up to 1.1 eV off, and five vacancies other than O's in compounds with a gap were 0.2 to 1.1 eV too low; no alloy or metallic compound was checked, and of magnetic compounds only two oxides, whose O vacancies were 0.3 and 0.9 eV too high."}, "notes": ["Only the neutral defect was calculated, though in a crystal with a gap a charged one may cost less.", "An element's sites are numbered in the order in which the structure lists them.", "The remaining notes are on the crystal's structure and ground state.", "A real form can lie above another if it is made at high pressure or temperature. DFT can also misrank two forms, as r²SCAN puts rutile above anatase, and hcp Co above bcc.", "In a wide-gap oxide of Ti, V, Nb, Ta, Mo or W, the gap in r²SCAN is typically 0 to 15% below the measured edge of absorption, by our tests."], "values": {"formation_energy_with_its_atom_put_in_its_element_eV": null, "element_as": null, "change_of_net_moment_muB": null}, "structure": {"cell": {"a": 5.958, "c": 7.643}, "sites": [["Ba", "1a", 0, 0, 0], ["Ba", "2d", "1/3", "2/3", 0.2972], ["Sr", "1b", 0, 0, 0.5], ["Nb", "2d", "1/3", "2/3", 0.8322], ["O", "3e", 0.5, 0, 0], ["O", "6i", 0.1771, 0.8229, 0.7023]], "relaxed_in": "r²SCAN", "starting_structure": "a calculated one from the Materials Project"}, "ground_state": {"method": "r²SCAN", "program": "dft", "energy_above_hull_meV_per_atom": 8, "magnetic_order": "none"}, "notes_on_the_results": {"notes": ["Its energy isn't settled. The crystal itself has a lower form, into which the defect lets it relax. With the atom put back, the supercell of 90 atoms relaxes to 7 meV per atom under the crystal, or 0.60 eV in all. There O has moved furthest, by 0.45 Å, and to within 0.1 Å the space group is C2/c. In a supercell of 90 atoms that repeats every 10.3 Å, the calculation gave 8.17 eV for the vacancy on Ba2, against bcc Ba (space group Im-3m). The vacancy is set against the supercell relaxed without it, which lies 0.60 eV under the undistorted crystal. A lone vacancy's energy in this crystal may be very different, so nothing here counts as a value. A learned potential (PET-OMat) finds the crystal itself ready to distort, as DFT does, so DFT started from the undistorted crystal. There was no general search for other minima, and one may be lower. Four further starting structures for DFT, on one of the sites, had a new bond between two of the vacancy's anions. One of those gave the lowest form. Its lead over the other forms may include the crystal's own gain. Such a starting structure might lower another site too.", "The remaining notes are on the crystal's structure and ground state.", "The crystal lies 8 meV per atom above another structure of this formula, a measured one (COD 2020161) in space group P6_3/m."]}, "run_times": {"this_property": ["The learned potential PET-OMat, relaxations of a supercell with a vacancy (89 atoms, 2 defect positions): 1.9 min on 16 vCPUs (Intel Xeon).", "r²SCAN relaxation in a fixed cell, 9 runs (2×2×2 k-mesh): from 50 s (89 atoms, 7 steps) to 2.2 min (89 atoms, 14 steps) on 16 vCPUs (AMD EPYC), summing to 13 min.", "r²SCAN single point, 19 runs: from 34 s to 2.4 min (both of those: 89 atoms, 2×2×2 k-mesh, spin-polarised) on 16 vCPUs, summing to 23 min.", "r²SCAN single point, 2 runs (15 atoms): 8 s (48 k-points) and 11 s (108 k-points) on 4 vCPUs (AMD EPYC).", "Together these used 10 vCPU-hours.", "Its runs, timed or not, include those on the perfect crystal, but not any shared ones behind its element's energy."]}}